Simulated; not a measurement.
{"formula": "Ba3Ca3As4P2", "space_group": "P-62m", "property": "effective masses", "method": {"name": "r²SCAN+rVV10 without spin–orbit coupling or phonons, as the bare bands' conductivity masses, averaged over each edge's carriers at 300 K", "program": "The DFT code and BoltzTraP2 26.3.1", "known_error": "In our tests against HSE06 with spin–orbit coupling, r²SCAN's mean masses were 8% off for the electrons of 12 semiconductors and 13% off for the holes of nine, which were mostly too light."}, "notes": ["A carrier's mass is the harmonic mean over directions.", "The distance to the next band is the least at one k-point, among the states within 0.1 eV of the edge.", "Spin–orbit coupling splits a degenerate valence top, and can make the holes' density-of-states mass lighter."], "caution": "The crystal's structure or ground state is in some doubt; see the notes after the results.", "values": {"electron_mass_mₑ": 0.39, "electron_masses_by_direction_mₑ": {"in the ab plane": 1.9, "along c": 0.15}, "electron_density_of_states_mass_mₑ": 0.85, "effective_density_of_conduction_states_at_300_K_per_cm3": 2e+19, "conduction_bottom_at": "A", "distance_to_the_next_conduction_band_eV": 0.0, "hole_mass_mₑ": 0.72, "hole_masses_by_direction_mₑ": {"in the ab plane": 0.96, "along c": 0.48}, "hole_density_of_states_mass_mₑ": 1.1, "effective_density_of_valence_states_at_300_K_per_cm3": 3.1e+19, "valence_top_at": "Γ", "distance_to_the_next_valence_band_eV": 0.0}, "structure": {"cell": {"a": 8.148, "c": 6.315}, "sites": [["Ba", "3f", 0.3578, 0, 0], ["Ca", "3g", 0.6937, 0, 0.5], ["As", "4h", "1/3", "2/3", 0.3065], ["P", "2e", 0, 0, 0.1889]], "relaxed_in": "r²SCAN+rVV10", "starting_structure": "a calculated one from the Open Quantum Materials Database"}, "ground_state": {"method": "r²SCAN+rVV10", "program": "dft", "energy_above_hull_meV_per_atom": 65, "magnetic_order": "none"}, "notes_on_the_results": {"notes": ["Two bands meet at the valence top, to within 5 meV.", "The remaining notes are on the crystal's structure and ground state.", "At its size, the gap in r²SCAN+rVV10 is typically 20 to 40% too narrow, by our tests, and can be under half the real one."]}, "run_times": {"this_property": ["r²SCAN+rVV10 single point with band energies (12 atoms, 80 k-points, bands at 20 k-points): 25 s on 4 vCPUs (AMD EPYC).", "r²SCAN+rVV10 single point with band energies, 5 runs (12 atoms, 80 k-points): from 21 s to 31 s (both of those: bands at 320 k-points) on 16 vCPUs (AMD EPYC), summing to 2.1 min.", "BoltzTraP2, band interpolation and Boltzmann transport (12 atoms, 7 bands, 469 irreducible k-points): 21 s on 4 vCPUs (AMD EPYC).", "Together these used 37 vCPU-minutes."]}}